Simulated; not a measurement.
{"property": "core-level binding energies and their shifts (XPS)", "surface": "Mo(110), with half a layer of O in threefold hollows (2×1)", "species": "What this step leaves on the surface.", "step": "Dissociative adsorption, on Mo(110), with half a layer of O in threefold hollows (2×1): TiCl₄ dissociates at its bond to Cl", "equation": "TiCl₄ → TiCl₃* + Cl*", "notation": "A star marks what is bound to the surface.", "molecules": ["TiCl₄, titanium tetrachloride"], "structure_from": "r²SCAN+rVV10 in our DFT code relaxed it, after a search with a learned potential. In that functional the step's energy is -3.11 eV, where a negative one is downhill. That doesn't show that the step occurs, and the product may have lower forms.", "series": ["Core levels after a step on several surfaces: TiCl₄ dissociates at its bond to Cl, changing the surface", "Core levels after a step on Mo(110), with half a layer of O in threefold hollows (2×1): MCl₄ dissociates at its bond to Cl, changing the central atom M", "Core levels after a step on Mo(110), with half a layer of O in threefold hollows (2×1): TiL₄ dissociates at its bond to L, changing the ligand L"], "slab": "The slab was cut from the bulk crystal, with 4 atomic layers. The lowest 2 are held at the bulk's places. Here its cell has 64 Mo, 8 O, Ti and 4 Cl in all, on 1.12 nm², which makes 0.89 of the added species per nm². The pattern of O is borrowed from W(110).", "definition": "A binding energy is the energy that takes one electron out of that atom's core shell, with the other electrons relaxed and the nuclei held, as in the main line of an X-ray photoelectron spectrum (XPS). It counts from the Fermi level. For a shift from a gas, the clean face's work function is added. A shift is this line less the other, so that a positive one is a higher binding energy. Its initial-state part is the change in the depth of the shell's Kohn–Sham level without a hole, and its final-state part is the rest, which is negative where the hole is better screened. Satellites, multiplets and vibrations are left out.", "method": "Plane-wave PAW DFT in VASP 6.6.1, in r²SCAN, RPBE and PBEsol, all on that one structure, with a cutoff of 450 eV, real-space projectors, Gaussian smearing of 0.15 eV, a Γ-centred 3×3 mesh, and the Coulomb kernel cut off across the vacuum. The PAW files are Mo_sv, O, Ti_sv and Cl_GW. Each energy is the difference of two self-consistent total energies, with and without the hole (ΔSCF). The hole is spherical and has no spin, and the rest of the core is frozen. The runs have no spin. The electron goes to the Fermi level. Our own classical correction, for a charge and its mirror image with the calculated dipole, takes out the repulsion of the hole's periodic images. Charges are Bader's, from critic2, and count the hole's own. They're only a rough guide to a shift, since a hole makes its atom's basin swell, and the border between two atoms of one element moves easily. So a species' gain of Bader electrons overstates what the hole draws from the slab, most of all where its atom is bonded to the surface. A bond here is a distance within about 0.4 Å of the sum of two covalent radii.", "scale": "The calculation gives only differences, so each functional is made to match one measured line of each element, which no shift depends on: Ti 2p3/2 at 453.8 eV from the Fermi level in titanium (as given by the X-Ray Data Booklet); Cl 2p3/2 at 207.39 eV in HCl gas (as given by Beach, 1985); Mo 3d5/2 at 227.9 eV from the Fermi level in molybdenum (as given by the X-Ray Data Booklet); O 1s at 539.9 eV in H2O gas (as given by Ozaki et al., 2016).", "known_errors": "Our lab check was on faces of metals, clean and with atoms or small molecules. r²SCAN missed 19 measured shifts of the substrate's own top atoms by 0.07 eV on average, or 20% of their mean size (RPBE by 0.06 eV and PBEsol by 0.06 eV), and by 0.1 at most, and had the right sign in 15 of the 15 of 0.2 eV or more. It missed 34 binding energies by 0.20 eV on average, or 0.05% (RPBE by 0.26 eV and PBEsol by 0.27 eV), and by 0.7 at most. In a change of those from one species or surface to another it missed by 0.29 eV, or 23% of the changes' mean size. That met our own marks. It had no case like this one, with such a species on this sort of substrate, so these values' errors may be larger. A transition metal's own line in a compound is less sure: r²SCAN missed 6 measured shifts of Ti, Cr, Fe and Co between gases by 0.45 eV on average, or 18% (HSE06 by 0.30 eV). The scale of Ti is set in a metallic crystal, and carries over to other materials less well. On such scales r²SCAN's binding energies of gases were off from measurements by -0.1 to +0.1 eV for Sn, -1.2 to -0.3 eV for Ti, -1.1 to -0.3 eV for Cr, +0.3 to +0.4 eV for Fe and +0.2 to +0.9 eV for Co (at most 0.3%), and no other element was tested. A distance between such a line and another element's has that error too, and shifts between like compounds should be surer. On the molecules by which we chose the PAW files, r²SCAN's shifts differed on average from those of all-electron PySCF, whose whole core relaxes, by 0.09 eV for Ti (3%; 3 molecules; 0.10 eV in the final-state part alone), 0.09 eV for Cl (3%; 7 molecules; 0.03 eV in the final-state part alone), 0.17 eV for Mo (3%; 4 molecules; 0.04 eV in the final-state part alone) and 0.03 eV for O (2%; 8 molecules; 0.05 eV in the final-state part alone). In tests on Al, Cu or Ru, a line moved by 0.02 eV on average and 0.07 at most with the holes twice as far apart, at the same coverage (6 holes, in PBEsol); by 0.01 eV on average and 0.02 at most with a finer k-mesh (6 holes, in PBEsol); by 0.04 eV on average and 0.14 at most with a cutoff of 600 eV and exact projectors (6 holes, in r²SCAN). At the top of a tall species the holes' distance moved one by 0.11 eV. No thicker slab of a metal was tested. No shift of a surface species from a free molecule was checked against measurements, and such a one also has the error of the face's vacuum level. The lines are for this coverage, and include the field of the species in the other cells. In three PBEsol tests outside metals, a quarter of the coverage moved a line by 0.14 to 0.37 eV, or 14 to 27% of the species' change to the vacuum level. A line also depends on its structure: bonds 0.02 Å shorter moved one molecule's Hf 4f by 0.22 eV.", "substrate": {"about": "Its own lines are of a hole in a supercell of 64 atoms of the bulk crystal, at the slab's calculated lattice. The scales' crystals have lattices of their own, so even a pure metal's line can differ a little from the one that sets its scale.", "binding_energy_eV": {"Mo 3d5/2": {"r²SCAN": 227.9, "RPBE": 227.9, "PBEsol": 227.9}}, "clean_face's_work_function_eV": {"r²SCAN": 5.09, "RPBE": 4.9, "PBEsol": 5.16}, "work_function_with_the_species_in_r²SCAN_eV": 5.37}, "lines": [{"line": "Ti 2p3/2", "atom": "Ti1", "which_is": "Ti in Cl3Ti, bonded to 3 Cl, and to 2 O of the surface", "atoms_like_it_with_itself": 1, "bond_lengths_ang": {"Cl": [2.21, 2.41, 2.51], "surface O": [1.87, 1.91]}, "height_over_the_clean_face's_outermost_heavy_atom_ang": 1.2, "doubt": "So cases with and without spin compare poorly.", "binding_energy_eV": {"RPBE": 455.57, "PBEsol": 455.54}, "shifts": [{"from": "free TiCl4's Ti bonded to 4 Cl", "eV": {"RPBE": -4.12, "PBEsol": -3.86}, "initial-state_part_in_r²SCAN_eV": -0.55, "final-state_part_in_r²SCAN_eV": -3.64}], "in_r²SCAN": {"bader_charge_without_and_with_the_hole_e": [1.95, 1.59], "species'_gain_of_bader_electrons_with_the_hole": 1.24, "correction_for_the_hole's_images_already_included_eV": 0.0}}, {"line": "Cl 2p3/2", "atom": "Cl2", "which_is": "Cl, bonded to 3 Mo of the surface", "atoms_like_it_with_itself": 1, "bond_lengths_ang": {"surface Mo": [2.5, 2.58, 2.59]}, "height_over_the_clean_face's_outermost_heavy_atom_ang": 0.8, "binding_energy_eV": {"r²SCAN": 198.83, "RPBE": 198.88, "PBEsol": 198.95}, "shifts": [{"from": "free TiCl4's Cl bonded to Ti", "eV": {"r²SCAN": -2.1, "RPBE": -2.13, "PBEsol": -1.92}, "initial-state_part_in_r²SCAN_eV": 0.52, "final-state_part_in_r²SCAN_eV": -2.62}], "in_r²SCAN": {"bader_charge_without_and_with_the_hole_e": [-0.54, -0.03], "species'_gain_of_bader_electrons_with_the_hole": 0.56, "correction_for_the_hole's_images_already_included_eV": -0.01}}, {"line": "Cl 2p3/2", "atom": "Cl3", "which_is": "Cl in Cl3Ti, bonded to Ti, and to 2 Mo of the surface", "atoms_like_it_with_itself": 1, "bond_lengths_ang": {"Ti": [2.51], "surface Mo": [2.56, 2.8]}, "height_over_the_clean_face's_outermost_heavy_atom_ang": 1.2, "binding_energy_eV": {"r²SCAN": 198.68, "RPBE": 198.71, "PBEsol": 198.78}, "shifts": [{"from": "free TiCl4's Cl bonded to Ti", "eV": {"r²SCAN": -2.25, "RPBE": -2.3, "PBEsol": -2.1}, "initial-state_part_in_r²SCAN_eV": 0.27, "final-state_part_in_r²SCAN_eV": -2.52}], "in_r²SCAN": {"bader_charge_without_and_with_the_hole_e": [-0.6, -0.04], "species'_gain_of_bader_electrons_with_the_hole": 0.61, "correction_for_the_hole's_images_already_included_eV": -0.01}}, {"line": "Cl 2p3/2", "atom": "Cl4", "which_is": "Cl in Cl3Ti, bonded to Ti, and to Mo of the surface", "atoms_like_it_with_itself": 1, "bond_lengths_ang": {"Ti": [2.41], "surface Mo": [2.52]}, "height_over_the_clean_face's_outermost_heavy_atom_ang": 1.3, "binding_energy_eV": {"r²SCAN": 198.77, "RPBE": 198.78, "PBEsol": 198.83}, "shifts": [{"from": "free TiCl4's Cl bonded to Ti", "eV": {"r²SCAN": -2.16, "RPBE": -2.23, "PBEsol": -2.05}, "initial-state_part_in_r²SCAN_eV": 0.29, "final-state_part_in_r²SCAN_eV": -2.45}], "in_r²SCAN": {"bader_charge_without_and_with_the_hole_e": [-0.59, -0.04], "species'_gain_of_bader_electrons_with_the_hole": 0.61, "correction_for_the_hole's_images_already_included_eV": -0.01}}, {"line": "Cl 2p3/2", "atom": "Cl5", "which_is": "Cl in Cl3Ti, bonded to Ti", "atoms_like_it_with_itself": 1, "bond_lengths_ang": {"Ti": [2.21]}, "height_over_the_clean_face's_outermost_heavy_atom_ang": 3.3, "binding_energy_eV": {"r²SCAN": 198.32, "RPBE": 198.38, "PBEsol": 198.37}, "shifts": [{"from": "free TiCl4's Cl bonded to Ti", "eV": {"r²SCAN": -2.61, "RPBE": -2.64, "PBEsol": -2.5}, "initial-state_part_in_r²SCAN_eV": -0.6, "final-state_part_in_r²SCAN_eV": -2.01}], "in_r²SCAN": {"bader_charge_without_and_with_the_hole_e": [-0.55, 0.04], "species'_gain_of_bader_electrons_with_the_hole": 0.73, "correction_for_the_hole's_images_already_included_eV": -0.13}}, {"line": "Mo 3d5/2", "atom": "Mo6", "which_is": "surface Mo bonded to O and 10 Mo, and to Cl of the species", "atoms_like_it_with_itself": 4, "bond_lengths_ang": {"O": [2.39], "Mo": "2.58 to 3.27", "species Cl": [2.52]}, "height_over_the_clean_face's_outermost_heavy_atom_ang": -1.1, "binding_energy_eV": {"r²SCAN": 228.04, "RPBE": 228.0, "PBEsol": 228.0}, "shifts": [{"from": "the substrate's own line", "eV": {"r²SCAN": 0.14, "RPBE": 0.1, "PBEsol": 0.11}, "initial-state_part_in_r²SCAN_eV": 0.31, "final-state_part_in_r²SCAN_eV": -0.17}], "in_r²SCAN": {"bader_charge_without_and_with_the_hole_e": [0.35, -0.09], "range_of_the_like_atoms'_initial-state_shifts_from_this_one_eV": [-0.22, 0.13], "correction_for_the_hole's_images_already_included_eV": 0.0}}, {"line": "O 1s", "atom": "O7", "which_is": "surface O bonded to 3 Mo, and to Ti of the species", "atoms_like_it_with_itself": 2, "bond_lengths_ang": {"Mo": [2.07, 2.13, 2.39], "species Ti": [1.87]}, "height_over_the_clean_face's_outermost_heavy_atom_ang": 0.2, "binding_energy_eV": {"r²SCAN": 530.91, "RPBE": 530.92, "PBEsol": 531.16}, "in_r²SCAN": {"bader_charge_without_and_with_the_hole_e": [-1.16, -0.79], "range_of_the_like_atoms'_initial-state_shifts_from_this_one_eV": [0.0, 0.07], "correction_for_the_hole's_images_already_included_eV": 0.0}}, {"line": "Mo 3d5/2", "atom": "Mo8", "which_is": "surface Mo bonded to 2 O and 10 Mo, and to Cl of the species", "atoms_like_it_with_itself": 2, "bond_lengths_ang": {"O": [2.03, 2.07], "Mo": "2.61 to 3.18", "species Cl": [2.8]}, "height_over_the_clean_face's_outermost_heavy_atom_ang": -1.1, "binding_energy_eV": {"r²SCAN": 228.33, "RPBE": 228.29, "PBEsol": 228.29}, "shifts": [{"from": "the substrate's own line", "eV": {"r²SCAN": 0.44, "RPBE": 0.39, "PBEsol": 0.39}, "initial-state_part_in_r²SCAN_eV": 0.53, "final-state_part_in_r²SCAN_eV": -0.09}], "in_r²SCAN": {"bader_charge_without_and_with_the_hole_e": [0.71, 0.24], "correction_for_the_hole's_images_already_included_eV": 0.0}}], "agreement_of_the_functionals": {"shifts_whose_sign_they_agree_on": 7, "shifts_whose_sign_they_disagree_on": 0, "their_mean_span": "0.16 eV, or 8% of the shifts' mean size"}, "clean_face's_top_atoms'_binding_energies_in_r²SCAN_eV": ["O bonded to 3 Mo, 0.0 Å deep: 530.12", "Mo bonded to 2 O and 10 Mo, 1.1 Å deep: 228.29", "Mo bonded to O and 10 Mo, 1.2 Å deep: 228.05", "Mo bonded to 14 Mo, 3.4 Å deep: 228.01"], "structure": {"about": "In Å, with z along the outward normal. The atoms with lines are numbered, and the rest of the species and the slab's nearest atoms follow.", "cell_ang": [[10.891, 0.0, 0.0], [-3.63, 10.268, 0.0], [0.0, 0.0, 22.0]], "atoms": ["Ti1 0.00 0.00 0.00", "Cl2 -3.43 4.20 -0.40", "Cl3 -2.32 0.95 -0.06", "Cl4 -1.14 -2.12 0.11", "Cl5 0.56 0.53 2.07", "Mo6 -0.46 -1.91 -2.31", "O7 1.28 -0.93 -1.00", "Mo8 -3.92 0.63 -2.34", "O 0.31 1.54 -1.08", "O -5.36 1.54 -1.22", "Mo 2.46 -1.95 -2.35", "O -4.47 -1.05 -1.26", "Mo 1.59 0.63 -2.41", "Mo -2.16 3.28 -2.35", "Mo -1.31 0.71 -2.40", "Mo -3.16 5.85 -2.36", "Mo -3.04 -1.96 -2.36", "Mo -4.83 3.21 -2.33", "Mo -1.20 -3.18 -4.60", "Mo -4.83 -0.63 -4.58", "O 1.98 -3.55 -1.23", "Mo -3.03 1.95 -4.59", "Mo 0.61 -0.60 -4.55", "Mo -6.74 0.77 -2.45", "O -0.66 4.13 -1.23", "O -2.68 -6.13 -1.26", "Mo -2.11 -0.62 -4.60", "Mo -2.15 -4.51 -2.39", "Mo -5.88 -1.83 -2.44", "O -3.58 -3.60 -1.26", "Mo -5.74 1.93 -4.59", "Mo 1.51 -3.16 -4.56"]}, "run_times": ["the ground state of a slab in VASP, in PBEsol and then RPBE and then r²SCAN (77 atoms): 3,568 s on 16 vCPUs (AMD EPYC).", "a core hole of a slab in VASP, in PBEsol and then RPBE and then r²SCAN, 8 runs (77 atoms): 2,385 to 7,138 s each on 16 vCPUs (AMD EPYC, Intel Xeon)."]}